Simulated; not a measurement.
{"material": "amorphous Ta₀.₆B₀.₄O₂.₁ on GaN", "family": "amorphous insulators on GaN and silicon carbide", "design": {"channel": "GaN", "host": "Ta", "guest": "B", "share": 0.4, "nitrogen": 0}, "what": "one cell of amorphous Ta₀.₆B₀.₄O₂.₁", "formula": "Ta20B14O71", "method": "Quenched from the melt with the learned potential PET-MAD, which also gave the vibrations, and relaxed with its cell in r²SCAN (our DFT code). The gap with vibrations is from one snapshot, so its difference from the gap at rest is noisy. A gap is at Γ. It passes over one filled level for every 20 anions, and up to as many empty ones that are spread over fewer than ten atoms. The optical permittivity is from r²SCAN in VASP.", "check_against_measurements": {"summary": "Barriers for holes were compared with 18 photoemission values from three groups, mostly of simple oxides on GaN. A change of insulator within one group's values was 0.63 eV off, against 1.03 eV for predicting no change, but among the metal oxides alone it was hardly better than predicting no change. Barriers for electrons failed the same check (1.6 eV off, no better than no change), and oxynitrides, the interface's own dipole and the other properties are unchecked.", "properties": {"barrier for holes": {"bar": "missed, with an error in a change of 0.63 eV, where 0.5 was allowed and predicting no change gives 1.03", "least_change_taken_as_resolved": "0.65 eV"}}, "failed": {"barrier for electrons": "an error in a change of 1.63 eV, against a bar of 0.50 and 1.60 for predicting no change"}}, "known_limit": "Against 12 measured cases on GaN and SiC, ten of this method's conduction edges were within about 0.8 eV, as often high as low. MgO's was about 3 eV too low, and that of an oxide of Al and Ti 1.5 eV too high. So a change in the barrier for electrons between insulators was no better than predicting none.", "caveats": ["By our own rule, a cell is partly crystallised if its cations' strongest Bragg peak is over half a perfect crystal's. Glassy ones have 0.15 to 0.4 of it, and some lie between.", "The hybrid's gaps of these glasses can miss those of real films by about 2 eV either way. Silica's is 9.9 eV against a measured 8.9 (Afanas'ev and Stesmans, 2000), and MgO's barriers on GaN are 2.3 eV for holes and 0.1 for electrons, against a measured 1.2 and 2.8 (Supardan and colleagues, 2019)."], "quench_ps": 13.8, "partly_crystallised": false, "density_g_cm3": 5.07, "optical_permittivity_zz": 3.06, "gap_ev": {"r2scan": 4.165, "hse06": 5.265, "dielectric_dependent_pbe0": 6.766, "dielectric_dependent_pbe0_with_vibrations": 6.715}, "cations": {"B": {"anions_around": 3.0, "median_bond_angstrom": 1.366}, "Ta": {"anions_around": 5.55, "median_bond_angstrom": 1.955}}, "largest_force_left_ev_angstrom": 0.026, "structure_from_learned_potential": {"lattice_angstrom": [[11.673, 0.0, 0.0], [0.0, 11.673, 0.0], [0.0, 0.0, 11.673]], "sites_fractional": [["O", 0.101, 0.43, 0.5604], ["B", 0.4556, 0.5139, 0.7712], ["Ta", 0.495, 0.2084, 0.3781], ["O", 0.7457, 0.3686, 0.8133], ["B", 0.0232, 0.9449, 0.219], ["B", 0.0271, 0.6537, 0.6501], ["O", 0.8348, 0.2069, 0.1852], ["O", 0.129, 0.9011, 0.2426], ["O", 0.215, 0.7237, 0.4168], ["O", 0.4976, 0.9595, 0.5476], ["O", 0.4373, 0.231, 0.9869], ["O", 0.3456, 0.8369, 0.321], ["O", 0.6483, 0.1392, 0.4254], ["Ta", 0.6747, 0.4416, 0.4827], ["O", 0.1992, 0.4388, 0.2997], ["Ta", 0.5692, 0.1656, 0.0537], ["B", 0.0909, 0.4493, 0.6758], ["Ta", 0.9138, 0.667, 0.8576], ["B", 0.2863, 0.7337, 0.3265], ["B", 0.2842, 0.8638, 0.0391], ["O", 0.203, 0.0597, 0.407], ["O", 0.4662, 0.741, 0.4833], ["O", 0.3108, 0.3632, 0.0902], ["O", 0.5529, 0.1872, 0.207], ["O", 0.1039, 0.1202, 0.8174], ["B", 0.1446, 0.8129, 0.8865], ["Ta", 0.6575, 0.5712, 0.189], ["O", 0.8045, 0.7633, 0.9147], ["O", 0.3163, 0.9426, 0.1155], ["O", 0.2494, 0.135, 0.1897], ["O", 0.3234, 0.9652, 0.7231], ["O", 0.6185, 0.5973, 0.5618], ["O", 0.9133, 0.1602, 0.4213], ["O", 0.7662, 0.6105, 0.7694], ["O", 0.8957, 0.5302, 0.9378], ["Ta", 0.9697, 0.212, 0.2721], ["O", 0.6497, 0.3896, 0.6387], ["Ta", 0.7612, 0.6663, 0.6106], ["Ta", 0.2675, 0.9975, 0.2636], ["O", 0.3671, 0.5461, 0.9922], ["O", 0.048, 0.5554, 0.7134], ["O", 0.7301, 0.1444, 0.0242], ["O", 0.8374, 0.9172, 0.3749], ["Ta", 0.1692, 0.2112, 0.7203], ["Ta", 0.4317, 0.0802, 0.662], ["O", 0.9504, 0.3781, 0.3283], ["O", 0.5887, 0.8244, 0.9504], ["O", 0.1162, 0.3677, 0.7522], ["O", 0.1853, 0.8725, 0.9778], ["Ta", 0.4509, 0.3973, 0.0011], ["O", 0.0545, 0.597, 0.3949], ["O", 0.1249, 0.2463, 0.3829], ["O", 0.3499, 0.766, 0.0285], ["O", 0.5082, 0.4912, 0.1412], ["O", 0.6617, 0.5768, 0.9735], ["Ta", 0.0762, 0.4358, 0.3986], ["O", 0.0919, 0.6964, 0.5665], ["B", 0.807, 0.9091, 0.4869], ["Ta", 0.7753, 0.8543, 0.2336], ["O", 0.4156, 0.5335, 0.6617], ["O", 0.3038, 0.6516, 0.2449], ["O", 0.5408, 0.0087, 0.0206], ["Ta", 0.4032, 0.6415, 0.1151], ["O", 0.546, 0.7003, 0.1572], ["O", 0.614, 0.3422, 0.0067], ["O", 0.1929, 0.8156, 0.7814], ["O", 0.7599, 0.4654, 0.1312], ["O", 0.3275, 0.1947, 0.729], ["O", 0.5118, 0.6138, 0.8094], ["O", 0.5518, 0.0989, 0.7467], ["B", 0.2941, 0.8559, 0.7354], ["Ta", 0.4902, 0.8901, 0.4073], ["Ta", 0.4847, 0.6843, 0.6338], ["O", 0.0484, 0.7439, 0.9003], ["O", 0.7767, 0.3275, 0.4588], ["O", 0.6954, 0.9091, 0.1041], ["O", 0.9292, 0.8823, 0.1823], ["O", 0.622, 0.7591, 0.7032], ["O", 0.6571, 0.5376, 0.3409], ["O", 0.5527, 0.3548, 0.4181], ["O", 0.8226, 0.5474, 0.5299], ["O", 0.7841, 0.8, 0.5269], ["O", 0.8584, 0.299, 0.0077], ["Ta", 0.7801, 0.1613, 0.5112], ["B", 0.1197, 0.6718, 0.4559], ["B", 0.8108, 0.2129, 0.0713], ["Ta", 0.6477, 0.6988, 0.8688], ["O", 0.3603, 0.2728, 0.3183], ["O", 0.7743, 0.2299, 0.662], ["O", 0.7687, 0.6988, 0.2126], ["O", 0.1344, 0.1625, 0.5689], ["O", 0.0102, 0.0609, 0.2324], ["O", 0.798, 0.002, 0.5557], ["B", 0.1558, 0.1544, 0.4541], ["B", 0.7221, 0.3263, 0.7061], ["O", 0.4494, 0.4192, 0.8368], ["O", 0.4268, 0.0297, 0.3323], ["B", 0.6079, 0.9139, 0.0255], ["O", 0.4375, 0.1745, 0.5226], ["Ta", 0.7672, 0.4239, 0.9652], ["Ta", 0.2357, 0.2989, 0.2121], ["O", 0.3683, 0.7726, 0.6974], ["O", 0.9327, 0.713, 0.6901], ["O", 0.6274, 0.8714, 0.3304], ["O", 0.0782, 0.2788, 0.1678]]}, "structure_after_r2scan": {"lattice_angstrom": [[11.829, -0.317, -0.1], [-0.317, 11.903, -0.301], [-0.1, -0.301, 11.43]], "sites_fractional": [["O", 0.099, 0.4277, 0.5518], ["B", 0.4564, 0.5178, 0.77], ["Ta", 0.4969, 0.2058, 0.3764], ["O", 0.7397, 0.3805, 0.8157], ["B", 0.0278, 0.9325, 0.2247], ["B", 0.0202, 0.6428, 0.6483], ["O", 0.849, 0.1747, 0.1572], ["O", 0.1325, 0.8926, 0.2425], ["O", 0.2149, 0.7197, 0.4268], ["O", 0.5056, 0.9724, 0.5572], ["O", 0.4342, 0.2272, 0.9656], ["O", 0.3442, 0.8366, 0.338], ["O", 0.6522, 0.1454, 0.4046], ["Ta", 0.6774, 0.4512, 0.48], ["O", 0.2091, 0.4211, 0.2921], ["Ta", 0.5595, 0.164, 0.0356], ["B", 0.0888, 0.4483, 0.6703], ["Ta", 0.9136, 0.6695, 0.8668], ["B", 0.2851, 0.7329, 0.3358], ["B", 0.2945, 0.8472, 0.0383], ["O", 0.2108, 0.0619, 0.408], ["O", 0.4727, 0.7496, 0.493], ["O", 0.3167, 0.3405, 0.0898], ["O", 0.5433, 0.1928, 0.1921], ["O", 0.0951, 0.1325, 0.8131], ["B", 0.1537, 0.8099, 0.8776], ["Ta", 0.6461, 0.5774, 0.1906], ["O", 0.813, 0.7653, 0.9322], ["O", 0.3327, 0.9188, 0.1259], ["O", 0.2538, 0.1133, 0.1813], ["O", 0.325, 0.9652, 0.7108], ["O", 0.6181, 0.6053, 0.5671], ["O", 0.9064, 0.1687, 0.4106], ["O", 0.7646, 0.619, 0.7742], ["O", 0.8907, 0.5382, 0.9458], ["Ta", 0.9753, 0.1954, 0.2583], ["O", 0.6507, 0.4044, 0.6361], ["Ta", 0.7616, 0.6813, 0.6167], ["Ta", 0.2744, 0.9888, 0.266], ["O", 0.3506, 0.5244, 0.9939], ["O", 0.0415, 0.5487, 0.7095], ["O", 0.7163, 0.1554, 0.0014], ["O", 0.8436, 0.9164, 0.3896], ["Ta", 0.1645, 0.2171, 0.7165], ["Ta", 0.4312, 0.0892, 0.6696], ["O", 0.9604, 0.3619, 0.306], ["O", 0.5977, 0.8238, 0.9666], ["O", 0.1191, 0.3724, 0.7462], ["O", 0.2041, 0.8702, 0.9706], ["Ta", 0.446, 0.3908, 0.9933], ["O", 0.0652, 0.5807, 0.3768], ["O", 0.1268, 0.236, 0.3736], ["O", 0.3436, 0.7454, 0.0201], ["O", 0.5001, 0.4916, 0.1366], ["O", 0.6642, 0.5826, 0.9846], ["Ta", 0.0838, 0.4245, 0.3853], ["O", 0.0774, 0.6822, 0.5591], ["B", 0.8056, 0.9241, 0.5017], ["Ta", 0.7762, 0.861, 0.2424], ["O", 0.414, 0.5405, 0.6611], ["O", 0.299, 0.6527, 0.248], ["O", 0.5394, 0.004, 0.0236], ["Ta", 0.3922, 0.6317, 0.1149], ["O", 0.5335, 0.6979, 0.1603], ["O", 0.6071, 0.3503, 0.0025], ["O", 0.1957, 0.8153, 0.7686], ["O", 0.7515, 0.4743, 0.1433], ["O", 0.3195, 0.195, 0.7228], ["O", 0.5154, 0.6166, 0.8173], ["O", 0.537, 0.1143, 0.7767], ["B", 0.3004, 0.8571, 0.7311], ["Ta", 0.4943, 0.8942, 0.4162], ["Ta", 0.4897, 0.6897, 0.6419], ["O", 0.0572, 0.7428, 0.8971], ["O", 0.7789, 0.3426, 0.4564], ["O", 0.6974, 0.9292, 0.1208], ["O", 0.9302, 0.8701, 0.1898], ["O", 0.6283, 0.7644, 0.7181], ["O", 0.6427, 0.5462, 0.3441], ["O", 0.5584, 0.3534, 0.4101], ["O", 0.815, 0.5683, 0.5203], ["O", 0.7874, 0.8229, 0.5552], ["O", 0.8482, 0.3106, 0.0143], ["Ta", 0.7771, 0.1765, 0.5007], ["B", 0.1187, 0.6597, 0.4512], ["B", 0.8063, 0.2114, 0.0558], ["Ta", 0.6539, 0.7015, 0.8824], ["O", 0.3587, 0.2574, 0.3245], ["O", 0.7621, 0.2449, 0.6568], ["O", 0.7543, 0.7088, 0.2167], ["O", 0.122, 0.1635, 0.5625], ["O", 0.0167, 0.0459, 0.2423], ["O", 0.7871, 0.0248, 0.5559], ["B", 0.1549, 0.1514, 0.4489], ["B", 0.7164, 0.3401, 0.7035], ["O", 0.4504, 0.4219, 0.8277], ["O", 0.4326, 0.0277, 0.3375], ["B", 0.6113, 0.9208, 0.0385], ["O", 0.4579, 0.1795, 0.531], ["Ta", 0.7609, 0.4305, 0.9754], ["Ta", 0.2406, 0.2762, 0.2083], ["O", 0.38, 0.7784, 0.7114], ["O", 0.934, 0.7045, 0.6946], ["O", 0.6303, 0.8774, 0.3422], ["O", 0.0866, 0.2514, 0.1526]]}, "run_times": ["r²SCAN and HSE06 on the channel's crystal in our DFT code (4 atoms): 11 s on 16 vCPUs (Intel Xeon).", "melt, quench and vibrations of the glass with PET-MAD, 6 runs (105 atoms): 1,685 to 2,879 s each on 4 vCPUs (AMD EPYC).", "r²SCAN relaxation of the glass in our DFT code, 6 runs (105 atoms): 260 to 585 s each on 16 vCPUs (AMD EPYC, Intel Xeon).", "levels of the glass in our DFT code, once with HSE06 and twice with dielectric-dependent PBE0, 6 runs (105 atoms): 234 to 442 s each on 16 vCPUs (AMD EPYC).", "melt and quench of the insulator on the channel with PET-MAD, 10 runs (289 atoms): 1,073 to 2,829 s each on 16 vCPUs (AMD EPYC).", "r²SCAN relaxation of the stack in our DFT code, 10 runs (379 atoms): 399 to 1,806 s each on 16 vCPUs (AMD EPYC, Intel Xeon)."]}